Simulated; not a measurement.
{"series": "The size of Au on a site of Co in metals", "what_changes": "the host", "about": "These values are gathered from the members' own records, and the series may have further members that aren't given here. A pair of members is compared in the methods that have both. The methods disagree on it if two put it in opposite orders, each by more than any stated margin, and it's otherwise too close to tell if one is within that margin. Signs are counted likewise. A percentage is null where the mean size is within the margin. Agreement between methods doesn't show that they're right.", "quantities": [{"quantity": "the relaxation volume, in Å³", "methods_and_checks": ["Plane-wave PAW DFT, from supercells' stresses, with each method on its own lattice. On about 4×4×4 k-points the main method (PBEsol, or RPBE in Fe, Co and Ni) missed 63 measured volumes of solutes and vacancies in elemental metals by just over 25% of their mean size on average, with every clear sign right, which narrowly fails a mark that was set beforehand. It was worst in iron and for both vacancies that were checked, whose contractions came out about twice the measured ones. No compound was checked. The series' departures from straight lines depend on the k-mesh, and are unsure."], "members": [{"member": "B20 CoSi", "PBEsol": 9.3, "r²SCAN": 9.7, "RPBE": 9.9}, {"member": "fluorite-type CoSi2", "PBEsol": 11.7, "r²SCAN": 11.9, "RPBE": 12.5}], "agreement": {"margin": 0.7, "all methods": {"on_each_member's_sign": {"agree": 2, "disagree": 0}, "on_each_pair's_order": {"agree": 1, "disagree": 0}}, "r²SCAN against PBEsol": {"on_each_member's_sign": {"agree": 2, "disagree": 0}, "on_each_pair's_order": {"agree": 1, "disagree": 0}, "mean_difference": 0.3, "mean_absolute_difference_as_percent_of_the_mean_size": 2.9, "mean_absolute_difference_in_changes_between_members_as_percent_of_their_mean_size": 8.3}, "RPBE against PBEsol": {"on_each_member's_sign": {"agree": 2, "disagree": 0}, "on_each_pair's_order": {"agree": 1, "disagree": 0}, "mean_difference": 0.7, "mean_absolute_difference_as_percent_of_the_mean_size": 6.7, "mean_absolute_difference_in_changes_between_members_as_percent_of_their_mean_size": 8.3}}}]}